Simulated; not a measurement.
{"formula": "BaPdS2", "space_group": "Cmcm", "property": "dielectric response", "method": {"name": "r²SCAN perturbation theory for the field, and r²SCAN+rVV10 finite displacements for the vibrations, at 0 K", "program": "dft", "known_error": "In our tests against measurements, in r²SCAN, electronic permittivities over 5, in transition metals' compounds, were typically 16% too high (12 crystals), and static ones from 20 to 40 were 16% off (20, mostly measured at room temperature)."}, "notes": ["In our tests on crystals that have gaps under 1.5 eV and no Pb or Bi, the electronic permittivity was up to 40% off.", "The indices and the reflectance, at normal incidence, hold well below the gap and above the vibrations, and the polarisability is by Clausius and Mossotti's relation. A single permittivity is a mean over directions, and the single index and the reflectance follow from the mean electronic permittivity. The principal indices are listed lowest first, and the birefringence is their spread.", "Tensors have x along a and y in the plane of a and b, and a Born tensor is that of the atom at its site's listed position, with a row for each direction of the field.", "The listed frequencies are harmonic, at Γ and transverse, with each degenerate set given once. Stability away from Γ wasn't calculated."], "caution": "Some of these results are doubtful; see the notes after them.", "structure": {"cell": {"a": 6.782, "b": 10.663, "c": 5.6}, "sites": [["Ba", "4c", 0, 0.3496, 0.25], ["Pd", "4a", 0, 0, 0], ["S", "8g", 0.2374, 0.0965, 0.25]], "relaxed_in": "r²SCAN+rVV10", "starting_structure": "a calculated one from the Materials Project"}, "values": {"static_permittivity": 20.3, "electronic_permittivity": 7.04, "ionic_permittivity": 13.3, "refractive_index": 2.65, "principal_refractive_indices": [2.284, 2.663, 2.967], "birefringence": 0.683, "reflectance_below_the_gap": 0.205, "electronic_polarisability_Å3_per_formula_unit": 16.1, "static_permittivity_tensor": [[27.2, 0, 0], [0, 9.9, 0], [0, 0, 23.9]], "electronic_permittivity_tensor": [[7.09, 0, 0], [0, 5.22, 0], [0, 0, 8.8]], "born_charges_e": [{"site": "Ba", "mean": 3.02, "tensor": [[3.06, 0, 0], [0, 3.15, 0], [0, 0, 2.84]]}, {"site": "Pd", "mean": 0.59, "tensor": [[0.94, 0, 0], [0, -0.3, 0.25], [0, 0.63, 1.12]]}, {"site": "S", "mean": -1.8, "tensor": [[-2.0, -0.83, 0], [-0.32, -1.43, 0], [0, 0, -1.98]]}], "infrared_active_frequencies_cm-1": [58, 60, 89, 96, 186, 208, 247, 262, 273, 328], "permittivity_that_each_adds": [4.14, 6.18, 0.39, 1.14, 0.21, 0.02, 0.17, 0.51, 0.5, 0.05], "other_optical_frequencies_cm-1": [57, 64, 84, 119, 180, 219, 226, 239, 267, 267, 341], "highest_polar_longitudinal_frequency_cm-1": 334}, "ground_state": {"method": "r²SCAN+rVV10", "program": "dft", "energy_above_hull_meV_per_atom": 15, "magnetic_order": "none"}, "notes_on_the_results": {"notes": ["The least direct gap is only 0.32 eV in r²SCAN, whose gaps are usually too narrow, so the electronic permittivity and the figures that follow from it may be too large. In our tests r²SCAN's ε∞ was 7% above measurement in GaAs, but 29% in Cu₂O, whose band edge has d states.", "Of the 13.3 that the ions add to the mean permittivity, 6.18 comes from the vibration at 60 cm⁻¹ (kinetic energy 47% Ba, 28% Pd and 24% S), 4.14 from that at 58 cm⁻¹ (54% Ba, 35% Pd and 11% S) and 1.14 from that at 96 cm⁻¹ (50% Pd and 47% Ba). The polar vibrations' mean frequency, weighted by what each adds and taken over inverse squares, is 65 cm⁻¹.", "The lowest optical vibration's kinetic energy is 89% Ba and 11% S, and the highest one's 100% S.", "The structure's symmetry forbids piezoelectricity.", "The remaining notes are on the crystal's structure and ground state.", "In r²SCAN+rVV10, a gap as narrow as this crystal's is often half the real one, or less."]}, "run_times": {"this_property": ["r²SCAN+rVV10 finite-difference Γ-point phonons with their ground state (8 atoms, 192 k-points): 45 s on 16 vCPUs (AMD EPYC).", "r²SCAN DFPT permittivity and Born charges with their ground state (8 atoms, 192 k-points, further k-points of its own for the field's response): 39 s on 16 vCPUs (AMD EPYC).", "Together these used 22 vCPU-minutes."]}}